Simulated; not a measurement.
{"formula": "C3H8BrNPd", "space_group": "P2_1/c", "property": "electric field gradients and quadrupole couplings", "method": {"name": "r²SCAN+rVV10", "program": "dft", "known_error": "In our tests on 74 crystals, 83 quadrupole couplings of various elements lay typically 10% from the measured ones, and within 25% four times in five, though small ones can be far off."}, "notes": ["The gradients are for atoms at rest. Vzz is the tensor's principal value of largest size. A coupling is the size of eQVzz/h, for the isotope's tabulated quadrupole moment Q (Stone, IAEA, INDC(NDS)-0833, 2021). A site's number counts its element's sites in the structure's order.", "Our tests had no ²H, and no ¹⁴N in a molecule. Where water or a CH₃, NH₃ or NH₄ group turns, a measured coupling is an average, and can be far smaller.", "The remaining notes are on the crystal's structure and ground state.", "In a crystal of molecules, the gap in r²SCAN+rVV10 was typically 35 to 45% narrower than by G₀W₀ in our tests."], "caution": "Some of these results are doubtful; see the notes after them.", "structure": {"cell": {"a": 5.877, "b": 11.173, "c": 10.171, "beta": 117.05}, "sites": [["N", "4e", 0.2595, 0.1463, 0.4178], ["H", "4e", 0.1574, 0.2185, 0.3588], ["H", "4e", 0.1775, 0.1154, 0.4806], ["H", "4e", 0.1873, 0.0707, 0.9855], ["H", "4e", 0.2112, 0.6473, 0.5427], ["H", "4e", 0.4409, 0.1732, 0.4869], ["H", "4e", 0.3018, 0.5829, 0.2237], ["H", "4e", 0.5382, 0.6267, 0.6926], ["H", "4e", 0.4837, 0.2092, 0.1836], ["Pd", "4e", 0.2761, 0.0166, 0.2696], ["C", "4e", 0.3451, 0.0357, 0.085], ["C", "4e", 0.3547, 0.5869, 0.6196], ["C", "4e", 0.5088, 0.1132, 0.1977], ["Br", "4e", 0.0667, 0.6396, 0.8566]], "relaxed_in": "r²SCAN+rVV10", "starting_structure": "a measured one from the Crystallography Open Database"}, "values": {"sites": {"N": {"Vzz_1e21_V_per_m2": -4.39, "asymmetry": 0.03, "isotope": "14N", "quadrupole_coupling_size_MHz": 2.17, "highest_NQR_line_MHz": 1.64}, "H1": {"Vzz_1e21_V_per_m2": 3.32, "asymmetry": 0.08, "isotope": "2H", "quadrupole_coupling_size_MHz": 0.23, "highest_NQR_line_MHz": 0.177}, "H2": {"Vzz_1e21_V_per_m2": 3.39, "asymmetry": 0.08, "isotope": "2H", "quadrupole_coupling_size_MHz": 0.235, "highest_NQR_line_MHz": 0.181}, "H3": {"Vzz_1e21_V_per_m2": 2.76, "asymmetry": 0.03, "isotope": "2H", "quadrupole_coupling_size_MHz": 0.191, "highest_NQR_line_MHz": 0.145}, "H4": {"Vzz_1e21_V_per_m2": 2.85, "asymmetry": 0.04, "isotope": "2H", "quadrupole_coupling_size_MHz": 0.197, "highest_NQR_line_MHz": 0.15}, "H5": {"Vzz_1e21_V_per_m2": 3.39, "asymmetry": 0.08, "isotope": "2H", "quadrupole_coupling_size_MHz": 0.235, "highest_NQR_line_MHz": 0.181}, "H6": {"Vzz_1e21_V_per_m2": 2.83, "asymmetry": 0.06, "isotope": "2H", "quadrupole_coupling_size_MHz": 0.196, "highest_NQR_line_MHz": 0.15}, "H7": {"Vzz_1e21_V_per_m2": 2.81, "asymmetry": 0.06, "isotope": "2H", "quadrupole_coupling_size_MHz": 0.194, "highest_NQR_line_MHz": 0.148}, "H8": {"Vzz_1e21_V_per_m2": 2.93, "asymmetry": 0.04, "isotope": "2H", "quadrupole_coupling_size_MHz": 0.202, "highest_NQR_line_MHz": 0.154}, "Pd": {"Vzz_1e21_V_per_m2": null}, "C1": {"Vzz_1e21_V_per_m2": 4.24, "asymmetry": 0.03}, "C2": {"Vzz_1e21_V_per_m2": 2.42, "asymmetry": 0.17}, "C3": {"Vzz_1e21_V_per_m2": 2.72, "asymmetry": 0.1}, "Br": {"Vzz_1e21_V_per_m2": 22.8, "asymmetry": 0.15, "Vzz_axis": "towards a neighbouring Pd", "isotope": "79Br", "quadrupole_coupling_size_MHz": 170, "highest_NQR_line_MHz": 85.5}}}, "ground_state": {"method": "r²SCAN+rVV10", "program": "dft", "energy_above_hull_meV_per_atom": 161, "magnetic_order": "none"}, "notes_on_the_results": {"notes": ["In 10²¹ V/m², Vzz comes out as +4.5 (asymmetry 0.90) at Pd. That isn't given as a value, since it's what is left of large parts that cancel, on which our codes have disagreed.", "By Löwdin's projections, Br's p orbital along the axis of Vzz holds 1.73 electrons, and the two across it 1.92 each on average. These counts move charge from anions to cations, so they compare only between sites with like neighbours, and to about 0.03 electron. In our tests an imbalance of under 0.2 electron followed the gradient poorly.", "Where the asymmetry is near 1, Vzz's sign and axis say little."]}, "run_times": {"this_property": ["r²SCAN+rVV10 single point with electric field gradients (56 atoms, 72 k-points): 19 s on 16 vCPUs (AMD EPYC).", "r²SCAN+rVV10 single point (56 atoms, 72 k-points): 39 s on 16 vCPUs (AMD EPYC).", "Together these used 15 vCPU-minutes."]}}